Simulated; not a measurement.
{"formula": "Ba2W3O10", "space_group": "C2/m", "property": "surface energy and band edges", "of": {"face": "(1 0 0)", "termination": "half a plane of O, with O at 0.35 Å beneath it as cut"}, "method": {"name": "r²SCAN+U (U = 3 eV on W) on a slab, with HSE06 for the band edges that are marked so", "program": "dft", "known_error": "Magnets with a gap are untested, and on ten faces of other crystals ionisation energies were on average 0.8 eV too low in r²SCAN and 0.4 eV off in HSE06, and up to 1.7 and 1.1 too low. No slab in those tests had a U."}, "notes": ["The slab was started in the crystal's magnetic order, and no other was tried at the face.", "The moments are sizes, for each element's outermost atoms, however deep those lie. Each is within a sphere whose radius is about 0.4 of its atom's shortest bond, so a change in that bond at the face changes the value by that alone.", "The cut leaves half of one plane on each side, and a face that ends in a whole plane can have very different values.", "The cut breaks 29.2 Ba–O (2.94 to 3.23 Å) and 4.2 W–O (2.00 Å) bonds per nm², for the two new faces together.", "The slab is bare and stoichiometric. A learned potential (PET-OMat) chose its cut and starting positions, from which r²SCAN+U relaxed it, with its middle held. A reconstruction may have been missed.", "The values leave out spin–orbit coupling.", "The remaining notes are on the crystal's structure and ground state.", "The gap in r²SCAN+U may be too narrow, but a U on Mo or W can also open a gap in a crystal that is really a metal.", "The magnetic orders were compared without spin–orbit coupling, which is strong on W, and can change which is lowest.", "r²SCAN+U can choose the wrong magnetic order, or give one to a crystal that really has none.", "A U can give moments to a compound with one d electron that really has none, as it does the metal SrVO₃, and VO₂, whose ions really pair."], "caution": "Some of these results are doubtful; see the notes after them.", "structure": {"cell": {"a": 18.548, "b": 6.134, "c": 7.816, "beta": 113.06}, "sites": [["Ba", "4i", 0.1084, 0, 0.7188], ["Ba", "4i", 0.2092, 0, 0.3151], ["W", "4g", 0, 0.247, 0], ["W", "4i", 0.3153, 0, 0.9794], ["W", "4i", 0.4187, 0, 0.5289], ["O", "4e", 0.25, 0.25, 0], ["O", "4h", 0, 0.2979, 0.5], ["O", "4i", 0.0227, 0, 0.1751], ["O", "4i", 0.2703, 0, 0.7314], ["O", "4i", 0.3684, 0, 0.2528], ["O", "4i", 0.473, 0, 0.7996], ["O", "8j", 0.1039, 0.2701, 0.0191], ["O", "8j", 0.143, 0.2722, 0.4763]], "relaxed_in": "r²SCAN+U (U = 3 eV on W)", "starting_structure": "a calculated one from the Alexandria database", "slab": {"atoms": 90, "thickness_A": 25.6, "surface_cell": {"a": 6.13, "b": 7.82, "gamma": 90.0}}}, "values": {"surface_energy_J_per_m2": 0.68, "ionisation_energy_eV": 4.59, "electron_affinity_eV": 3.38, "ionisation_energy_hse06_eV": 4.26, "electron_affinity_hse06_eV": 3.32, "gap_at_face_eV": 1.22, "tensile_surface_stress_averaged_over_directions_N_per_m": -0.2, "outer_atoms_move_out_from_slab_middle_A": {"O": 0.01}, "moment_within_spheres_of_topmost_atoms_μB": {"W": 0.27}, "their_moment_within_spheres_in_the_crystal_μB": {"W": 0.32}}, "ground_state": {"method": "r²SCAN+U", "program": "dft", "energy_above_hull_meV_per_atom": 41, "magnetic_order": "antiferromagnetic"}, "notes_on_the_results": {"notes": ["Relaxing moves O atoms by up to 2.1 Å, so the values are of a face that has rearranged, and may no longer end as it was cut.", "In HSE06 the crystal and the slab may have their open shells in different states, so its band edges are less sure.", "In the slab's middle, the orbitals that have a U started from the crystal's own filling. Near its faces they went on from a thinner slab's, which had started from that too. The free atoms were slightly shaken. Some or all of the outer W ions ended in another filling than the crystal's. The outer ions' other fillings weren't searched, and one may lie lower.", "The remaining notes are on the crystal's structure and ground state.", "A U works against bonds between atoms of Mo or W, and favours moments in their place. In this crystal, atoms of Mo or W have moments, and their polyhedra share edges or faces. Not all such neighbours really bond. But if these do, their moments, their couplings and the gap may be false, and a form with shorter bonds may be more stable. An oxide may also seem much more stable than it is: of 36 with such moments, the U lowered the energy above the hull in 28, and by over 100 meV per atom in 11."]}, "run_times": {"this_property": ["The learned potential PET-OMat, first guess at the structure, which DFT may not use (30 atoms): 11 s on 4 vCPUs (AMD EPYC).", "The learned potential PET-OMat, screening and relaxations of candidate slabs, 4 runs: from 2.2 min (at most 96 atoms, 1 face) to 11 min (at most 96 atoms, 11 faces) on 16 vCPUs, summing to 23 min.", "r²SCAN+U single point, 15 runs (spin-polarised): from 16 s (60 atoms, 4 k-points, cell with vacuum) to 9.1 min (150 atoms, 9 k-points, cell with vacuum) on 16 vCPUs (AMD EPYC), summing to 28 min.", "r²SCAN+U relaxation in a fixed cell, 10 runs (spin-polarised): from 58 s (30 atoms, 36 k-points, 6 steps) to 4.9 min (90 atoms, 9 k-points, cell with vacuum, 7 steps) on 16 vCPUs (AMD EPYC), summing to 25 min.", "r²SCAN+U single point with band energies, 4 runs (spin-polarised): from 27 s (30 atoms, 36 k-points, bands at 1 k-point) to 4.9 min (90 atoms, 12 k-points, bands at 20 k-points, cell with vacuum) on 16 vCPUs (AMD EPYC), summing to 14 min.", "HSE06 single point with band energies, 2 runs (30 atoms, 36 k-points, bands at 4 k-points, spin-polarised): 2.0 to 2.3 min each on 32 vCPUs (AMD EPYC).", "PBEsol+U single point, 2 runs (30 atoms, 8 k-points, spin-polarised): 21 to 23 s each on 4 vCPUs (AMD EPYC).", "PBEsol+U search for the lowest filling of the orbitals (30 atoms, 8 k-points, spin-polarised, light settings): 1.9 min on 4 vCPUs (AMD EPYC).", "HSE06 single point, 2 runs (60 atoms, 4 k-points, spin-polarised, cell with vacuum): 88 min to 1.8 h each on 16 vCPUs (AMD EPYC).", "HSE06 single point, with its SCF unconverged, 2 runs (60 atoms, 4 k-points, spin-polarised, cell with vacuum): 14 to 42 min each on 16 vCPUs (AMD EPYC).", "Together these used 93 vCPU-hours.", "These runs were for 4 cuts of its faces together."]}}